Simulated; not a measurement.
{"formula": "Pb3V2O8", "space_group": "C2", "property": "Raman spectrum", "method": {"name": "harmonic modes at Γ, from force constants, Born charges and Raman tensors by perturbation theory in r²SCAN, with Placzek's formula for a powder's areas at 532 nm and 300 K, off resonance", "program": "The DFT code, with our own scripts for the modes, their symmetries and their areas", "known_error": "In our tests on 40 insulators, half of 110 measured Raman lines were met within 1.4%, and nine in ten within 7%; the line of largest area was the one that is measured strongest in 8 of 10 crystals (whose spectra we took from memory), and no efficiency was set against a measured one."}, "notes": ["Strongest means of largest area. Widths aren't calculated, and a narrow line may stand taller.", "Only a few kinds of bond are examined in naming a mode's motion, so it may also stretch others.", "The vibrations are calculated without spin–orbit coupling, which can shift them with such heavy atoms.", "The remaining notes are on the crystal's structure and ground state.", "In our tests on thirteen oxides of pentavalent V, the gap in r²SCAN was from 13% narrower than the measured one to 30% wider, and more often wider.", "With spin–orbit coupling a gap in r²SCAN is usually too narrow, so it needn't be nearer the real one than the gap without."], "structure": {"cell": {"a": 9.405, "b": 6.298, "c": 7.483, "beta": 116.19}, "sites": [["Pb", "2a", 0, 0, 0], ["Pb", "4c", 0.2244, 0.946, 0.6187], ["V", "4c", 0.0937, 0.5054, 0.7982], ["O", "4c", 0.026, 0.2868, 0.2933], ["O", "4c", 0.0381, 0.7097, 0.2335], ["O", "4c", 0.2045, 0.5603, 0.6733], ["O", "4c", 0.2249, 0.4579, 0.0392]], "relaxed_in": "r²SCAN", "starting_structure": "a calculated one from the Materials Project"}, "values": {"lines_allowed_by_symmetry": 36, "strongest_line_cm-1": 846, "strongest_line_percent_of_area": 23, "strongest_line_efficiency_1e-9_per_cm_per_sr": 570, "total_efficiency_1e-9_per_cm_per_sr": 2500, "lines": [{"frequency_cm-1": 41, "symmetry": "B", "area_percent_of_strongest": null, "kinetic_energy_and_motion": "Pb 86%"}, {"frequency_cm-1": 45, "symmetry": "A", "area_percent_of_strongest": null, "kinetic_energy_and_motion": "Pb 80%"}, {"frequency_cm-1": 63, "symmetry": "B", "area_percent_of_strongest": 9, "kinetic_energy_and_motion": "Pb 91%"}, {"frequency_cm-1": 63, "symmetry": "A", "area_percent_of_strongest": 16, "kinetic_energy_and_motion": "Pb 94%"}, {"frequency_cm-1": 76, "symmetry": "B", "area_percent_of_strongest": 5, "kinetic_energy_and_motion": "Pb 82%"}, {"frequency_cm-1": 80, "symmetry": "A", "area_percent_of_strongest": 43, "kinetic_energy_and_motion": "Pb 89%"}, {"frequency_cm-1": 98, "symmetry": "A", "area_percent_of_strongest": 15, "kinetic_energy_and_motion": "O 44%, Pb 37%, V 19%"}, {"frequency_cm-1": 99, "symmetry": "B", "area_percent_of_strongest": 5, "kinetic_energy_and_motion": "Pb 45%, O 35%, V 21%"}, {"frequency_cm-1": 119, "symmetry": "B", "area_percent_of_strongest": 4, "kinetic_energy_and_motion": "O 52%, V 37%; shifts VO₄ groups"}, {"frequency_cm-1": 130, "symmetry": "B", "area_percent_of_strongest": 5, "kinetic_energy_and_motion": "O 53%, Pb 24%, V 23%"}, {"frequency_cm-1": 131, "symmetry": "A", "area_percent_of_strongest": 6, "kinetic_energy_and_motion": "O 90%; turns VO₄ groups"}, {"frequency_cm-1": 136, "symmetry": "A", "area_percent_of_strongest": 3, "kinetic_energy_and_motion": "O 68%, V 29%"}, {"frequency_cm-1": 154, "symmetry": "A", "area_percent_of_strongest": 7, "kinetic_energy_and_motion": "O 69%, V 26%; stretches Pb–O"}, {"frequency_cm-1": 167, "symmetry": "B", "area_percent_of_strongest": 1, "kinetic_energy_and_motion": "O 89%; turns VO₄ groups"}, {"frequency_cm-1": 176, "symmetry": "A", "area_percent_of_strongest": 28, "kinetic_energy_and_motion": "O 58%, V 32%; shifts VO₄ groups"}, {"frequency_cm-1": 188, "symmetry": "B", "area_percent_of_strongest": 6, "kinetic_energy_and_motion": "O 98%; turns VO₄ groups"}, {"frequency_cm-1": 210, "symmetry": "A", "area_percent_of_strongest": 2, "kinetic_energy_and_motion": "O 92%; turns VO₄ groups"}, {"frequency_cm-1": 212, "symmetry": "B", "area_percent_of_strongest": 1, "kinetic_energy_and_motion": "O 85%; turns VO₄ groups"}, {"frequency_cm-1": 305, "symmetry": "A", "area_percent_of_strongest": 14, "kinetic_energy_and_motion": "O 90%; bends VO₄ groups"}, {"frequency_cm-1": 310, "symmetry": "B", "area_percent_of_strongest": 31, "kinetic_energy_and_motion": "O 96%; bends VO₄ groups"}, {"frequency_cm-1": 322, "symmetry": "B", "area_percent_of_strongest": 6, "kinetic_energy_and_motion": "O 84%, V 15%; bends VO₄ groups"}, {"frequency_cm-1": 328, "symmetry": "A", "area_percent_of_strongest": 54, "kinetic_energy_and_motion": "O 98%; bends VO₄ groups"}, {"frequency_cm-1": 342, "symmetry": "B", "area_percent_of_strongest": "<1", "kinetic_energy_and_motion": "O 89%; bends VO₄ groups"}, {"frequency_cm-1": 348, "symmetry": "A", "area_percent_of_strongest": 26, "kinetic_energy_and_motion": "O 90%; bends VO₄ groups"}, {"frequency_cm-1": 361, "symmetry": "A", "area_percent_of_strongest": 5, "kinetic_energy_and_motion": "O 89%; bends VO₄ groups"}, {"frequency_cm-1": 363, "symmetry": "B", "area_percent_of_strongest": "<1", "kinetic_energy_and_motion": "O 82%, V 17%; bends VO₄ groups"}, {"frequency_cm-1": 391, "symmetry": "B", "area_percent_of_strongest": 3, "kinetic_energy_and_motion": "O 88%; bends VO₄ groups"}, {"frequency_cm-1": 425, "symmetry": "A", "area_percent_of_strongest": 8, "kinetic_energy_and_motion": "O 85%; bends VO₄ groups"}, {"frequency_cm-1": 745, "symmetry": "B", "area_percent_of_strongest": 2, "kinetic_energy_and_motion": "O 63%, V 37%; stretches V–O antisymmetrically"}, {"frequency_cm-1": 745, "symmetry": "A", "area_percent_of_strongest": 6, "kinetic_energy_and_motion": "O 64%, V 36%; stretches V–O antisymmetrically"}, {"frequency_cm-1": 756, "symmetry": "B", "area_percent_of_strongest": 2, "kinetic_energy_and_motion": "O 62%, V 38%; stretches V–O antisymmetrically"}, {"frequency_cm-1": 759, "symmetry": "A", "area_percent_of_strongest": 3, "kinetic_energy_and_motion": "O 61%, V 39%; stretches V–O antisymmetrically"}, {"frequency_cm-1": 783, "symmetry": "B", "area_percent_of_strongest": "<1", "kinetic_energy_and_motion": "O 69%, V 31%; stretches V–O antisymmetrically"}, {"frequency_cm-1": 797, "symmetry": "A", "area_percent_of_strongest": 6, "kinetic_energy_and_motion": "O 63%, V 37%; stretches V–O antisymmetrically"}, {"frequency_cm-1": 846, "symmetry": "A", "area_percent_of_strongest": 100, "kinetic_energy_and_motion": "O 99%; stretches V–O symmetrically"}, {"frequency_cm-1": 850, "symmetry": "B", "area_percent_of_strongest": 11, "kinetic_energy_and_motion": "O 96%; stretches V–O"}], "optical_modes_by_where_symmetry_allows_them": {"Raman and infrared": "18A + 18B"}, "mean_electronic_permittivity": 5.0}, "ground_state": {"method": "r²SCAN", "program": "dft", "energy_above_hull_meV_per_atom": 0, "magnetic_order": "none"}, "notes_on_the_results": {"notes": ["Its lines under 50 cm⁻¹ aren't counted among the strongest, in the shares or in the efficiencies. They lie close to the laser's own line, and their areas go nearly as the inverse square of an unsure frequency. As calculated, and in percent of the strongest line above 50 cm⁻¹, those areas are 19 at 41 and 26 at 45 cm⁻¹.", "In the vibration at 846 cm⁻¹, with the largest move of an atom taken as 0.1 Å, the first-order changes of length include +0.06 to +0.10 Å for V–O (1.70 to 1.73 Å long, and changing most at 1.71) and −0.09 to 0.00 Å for Pb–O (2.36 to 2.80 Å long, and changing most at 2.39).", "For the three strongest lines above 50 cm⁻¹, the sites with at least 15% of the kinetic energy are: O3 (29%), O4 (29%) and O1 (27%) in the A line at 846 cm⁻¹; O3 (39%), O1 (25%), O4 (17%) and O2 (16%) in the A line at 328 cm⁻¹; Pb2 (65%) and Pb1 (24%) in the A line at 80 cm⁻¹. An element's sites are numbered in the structure's order.", "Polar modes are given at their transverse frequencies, with only the Raman area that is scattered within about 15 cm⁻¹ of those. Their longitudinal and oblique waves scatter at other frequencies, up to 901 cm⁻¹, and are left out of the lines, the total and the shares.", "A separate calculation of its harmonic spectrum, by frozen waves, found no imaginary mode at its own wavevectors."]}, "run_times": {"this_property": ["r²SCAN DFPT Γ-point phonons, permittivity and Born charges with their ground state (13 atoms, 48 k-points, further k-points of its own for the field's response): 41 s on 16 vCPUs (Intel Xeon).", "r²SCAN DFPT Γ-point phonons with their ground state (13 atoms, 196 k-points): 59 s on 16 vCPUs (AMD EPYC).", "r²SCAN DFPT Raman tensors and χ⁽²⁾ with their ground state (13 atoms, 3×3×3 k-mesh, 48-point k-mesh for the density and further k-points of its own for the field's response): 38 s on 16 vCPUs (AMD EPYC).", "Together these used 37 vCPU-minutes."]}}